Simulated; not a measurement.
{"formula": "C4H16In2N2S7Sb2", "space_group": "C2/c", "property": "band gap under pressure", "method": {"name": "r²SCAN+rVV10, from cells of slightly less and more volume with the shape and atoms relaxed, at 0 K", "program": "dft", "known_error": "In our tests of r²SCAN on nine mostly stiff crystals without moments, the gap's dE/d ln V was on average 1.0 eV from the measured one and its dE/dP 7 meV per GPa, though a soft crystal's error per GPa can be many times that."}, "notes": ["Its molecules, chains or layers are only weakly bound to one another, so the modulus, and any slope per GPa, is rough.", "The slopes leave out spin–orbit coupling, which can change them.", "The remaining notes are on the crystal's structure and ground state.", "The gap in r²SCAN+rVV10 is typically 20 to 30% too narrow, by our tests."], "values": {"gap_slope_with_pressure_meV_per_GPa": -77.0, "gap_slope_with_log_volume_eV": 1.21, "least_direct_gap_slope_with_log_volume_eV": 1.13, "hydrostatic_bulk_modulus_GPa": 15.7}, "structure": {"cell": {"a": 19.388, "b": 6.973, "c": 16.691, "beta": 123.79}, "sites": [["N", "8f", 0.1914, 0.0756, 0.3499], ["H", "8f", 0.1303, 0.0627, 0.3292], ["H", "8f", 0.1623, 0.1458, 0.212], ["H", "8f", 0.1662, 0.3447, 0.2823], ["H", "8f", 0.1809, 0.1812, 0.7787], ["H", "8f", 0.2223, 0.2053, 0.9044], ["H", "8f", 0.2254, 0.1282, 0.419], ["H", "8f", 0.2147, 0.3935, 0.132], ["H", "8f", 0.2602, 0.2328, 0.3104], ["In", "8f", 0.0451, 0.2685, 0.8933], ["Sb", "8f", 0.0353, 0.2333, 0.4514], ["C", "8f", 0.1952, 0.2102, 0.2836], ["C", "8f", 0.2223, 0.1189, 0.8501], ["S", "4e", 0, 0.9299, 0.25], ["S", "8f", 0.0795, 0.365, 0.6096], ["S", "8f", 0.124, 0.4325, 0.4222], ["S", "8f", 0.1349, 0.034, 0.0211]], "relaxed_in": "r²SCAN+rVV10", "starting_structure": "a measured one from the Crystallography Open Database"}, "ground_state": {"method": "r²SCAN+rVV10", "program": "dft", "energy_above_hull_meV_per_atom": 47, "band_gap_eV": 3.06, "band_gap_with_spin_orbit_eV": 3.02, "magnetic_order": "none"}, "notes_on_the_results": {"notes": ["With 2% less and more volume (steps of 0.02 in ln V), and the shape and atoms relaxed, the pressure changes by +0.33 and −0.29 GPa, which is a bulk modulus of 15.7 GPa. Each 1% of volume changes a by 0.34%, b by 0.19% and c by 0.45%, and the angles too.", "The r²SCAN+rVV10 gap changes by −28 meV when squeezed and by +21 meV when stretched, so dE/d ln V is 1.21 eV and dE/dP is −77.0 meV per GPa.", "The least direct gap changes by −22 meV when squeezed and by +23 meV when stretched, so its dE/d ln V is 1.13 eV and its dE/dP is −72.4 meV per GPa."]}, "run_times": {"this_property": ["r²SCAN+rVV10 relaxation in a fixed cell, 7 runs (66 atoms, 48 k-points): from 28 s (4 steps) to 2.1 min (8 steps) on 16 vCPUs, summing to 9.3 min.", "r²SCAN+rVV10 single point with band energies, 3 runs (66 atoms, 15 k-points): from 12 s (bands at 15 k-points) to 19 s (bands at 16 k-points) on 16 vCPUs, summing to 44 s.", "Together these used 2.7 vCPU-hours."]}}